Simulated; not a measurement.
{"formula": "Hf3Zr2TaN6", "space_group": "C2/m", "property": "Bader charges", "method": {"name": "r²SCAN, with Bader's analysis of the density", "program": "our DFT code", "known_error": "In our tests on over 100 crystals, our DFT code's and VASP's mean charges of an element differed by 0.01 e in the median, and by about 0.3 e at most, in perchlorates, where our DFT code's match a calculation with all the electrons."}, "notes": ["A Bader charge is not an oxidation state: in a salt it's usually smaller, and in an alloy it also counts how the atoms share the space.", "Our own script averages the atoms' charges, and gives any maximum of the density on a bond between two like atoms of a non-metal or metalloid to those atoms.", "Electrons between the atoms, as in an electride, count as an atom's unless the density has a maximum there.", "The values leave out spin–orbit coupling."], "structure": {"cell": {"a": 5.532, "b": 9.576, "c": 5.554, "beta": 109.29}, "sites": [["Hf", "2a", 0, 0, 0], ["Hf", "4g", 0, 0.3342, 0], ["Zr", "4h", 0, 0.1662, 0.5], ["Ta", "2d", 0, 0.5, 0.5], ["N", "4i", 0.2561, 0, 0.7598], ["N", "8j", 0.2488, 0.1657, 0.242]], "relaxed_in": "r²SCAN", "starting_structure": "a calculated one from the Alexandria database"}, "values": {"mean_charges_e": {"Hf": 2.12, "Zr": 1.91, "Ta": 1.75, "N": -1.99}, "mean_basin_volumes_Å3": {"Hf": 10.7, "Zr": 11.4, "Ta": 12.6, "N": 11.9}}, "ground_state": {"method": "r²SCAN", "program": "our DFT code", "energy_above_hull_meV_per_atom": 101, "magnetic_order": "none"}, "run_times": {"this_property": ["Our DFT code, r²SCAN single point with Bader charges (12 atoms, 648 k-points): 22 s on 16 vCPUs (AMD EPYC)."]}}